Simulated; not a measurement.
{"formula": "Mg2Ga13", "space_group": "R-3m", "property": "orbital make-up of the electronic states", "method": {"name": "r²SCAN, with Löwdin's projections of the states", "program": "our DFT code", "known_error": "In our tests on 61 crystals, our DFT code and VASP agreed within 0.05 eV on a centre and 1 point on a share nine times in ten, but another choice of orbitals often changes a share by 10 to 60% of itself, and typically moves a centre by 0.1 eV, or by 0.3 for an early metal's d and 0.7 for a metal's p."}, "notes": ["Our DFT code projects the states on free atoms' orbitals, made orthogonal by Löwdin's method, and our own script averages over energy, so counts and shares are approximate.", "A shell's centre is the mean energy of the middle 80% of its filled states, over all its element's atoms, and its marks are the means around their 10% and 90% points. Its count includes its share of the bonds, so a formally empty shell has one too.", "Energies are from the Fermi level, and states are counted down to −17 eV. A shell may have gaps between its marks, so its centre is a mean and needn't be a level. Weight in a distant band can pull a mark far out, and the centre too.", "Densities of states are of both spins, and are converged to about 5%, except beside narrow peaks and in dips. Those at the Fermi level are averaged over about 0.1 eV, so beside a steep edge they take in its tail.", "The rest of the states lies in shells that aren't named, such as most elements' outer s, or in no orbital, as between the atoms. Most metals' empty p shells aren't projected on, so their neighbours' counts and shares take in part of that weight."], "values": {"filled_shells": {"Ga 4s": {"electrons_per_atom": 1.1, "centre_eV": -6.09, "lower_mark_eV": -10.1, "upper_mark_eV": -1.5}, "Ga 4p": {"electrons_per_atom": 2.1, "centre_eV": -3.83, "lower_mark_eV": -8.7, "upper_mark_eV": -0.7}}, "states_at_the_fermi_level_per_eV_per_atom": 0.4, "mean_states_per_eV_per_atom_in_ranges_from_the_fermi_level": {"−1.5 to 0 eV": 0.34, "−0.3 to 0 eV": 0.39, "0 to 0.3 eV": 0.29, "0 to 1.5 eV": 0.34}, "shares_at_the_fermi_level_percent": {"Ga 4p": 72, "Ga 4s": 22, "the rest": 6}, "states_at_the_fermi_level_per_eV_per_atom_of_its_element": {"Ga 4s": 0.1, "Ga 4p": 0.33}}, "structure": {"cell": {"a": 7.618, "c": 17.501}, "sites": [["Mg", "6c", 0, 0, 0.2588], ["Ga", "3a", 0, 0, 0], ["Ga", "18h", 0.1198, 0.8802, 0.3974], ["Ga", "18h", 0.1245, 0.8755, 0.1286]], "relaxed_in": "r²SCAN", "starting_structure": "a calculated one from the Alexandria database"}, "ground_state": {"method": "r²SCAN", "program": "our DFT code", "energy_above_hull_meV_per_atom": 101, "magnetic_order": "none"}, "notes_on_the_results": {"notes": ["Within 1.5 eV of the Fermi level the density of states, per eV and atom and averaged over about 0.1 eV, is highest (0.43) at +1.35 eV. Within 1.5 eV of the Fermi level it is lowest (0.25) at +0.25 eV."]}, "run_times": {"this_property": ["Our DFT code, r²SCAN single point with density of states (15 atoms, 6×6×6 k-mesh, 11×11×11 k-mesh for the density of states): 38 s on 16 vCPUs (Intel Xeon)."]}}